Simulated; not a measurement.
{"formula": "PuCo2Si2", "space_group": "I4/mmm", "property": "relaxed structure and formation energy", "method": {"name": "r²SCAN", "program": "dft", "known_error": "On compounds of Pa to Cm in our tests, with or without rVV10, it missed over 50 measured formation enthalpies by 0.07 to 0.08 eV per atom and 147 volumes by 2.2% on average."}, "notes": ["A learned potential took the relaxation's first steps, and DFT finished it. No distortion of lower symmetry was looked for, except any that an order of spins or orbitals brings, so the crystal may be unstable against one.", "The values with spin–orbit coupling rest on a further run, with no atom moved and the spins started along c. All the others leave it out. With Pa to Cm we haven't tested the coupling's effect on the formation energy, which can differ much between functionals.", "The hull is built from a list of measured and predicted phases of these elements, in the same method. Most of those were relaxed by a learned potential and then loosely by DFT, which in a few left the potential's cell as it was.", "In our tests the cohesive energies of 22 transition metals missed by 0.4 eV per atom on average, and a compound carries its elements' errors in proportion.", "In our tests the cohesive energies of Th to Cm missed by up to 1 eV per atom.", "The density takes Pu's mass number as 244.", "r²SCAN puts the magnetic metals Cr, Fe and Co too low in energy beside many of their compounds, so one that has been made can seem unstable, most of all where that element is among its competing phases. In our tests, the formation energies of CoSb, Co₂P, Zr₂Co, HfCo₂, FeGe, FeSi and Cr₃Si lay about 0.1 to 0.2 eV per atom above measured ones, but those of Pt's alloys with Cr or Fe (CrPt₃, FePt, FePt₃ and Fe₃Pt) lay about as far below.", "A partly filled 5f shell has several states in r²SCAN, and a calculation can end in one that is up to 0.1 eV per atom above the lowest, with another gap and another ranking of the magnetic orders. In our tests, r²SCAN's volumes for metals with moments on plutonium ran from 6% too small to 10% too large.", "The moments on plutonium are the spins alone, without the orbital moment, which opposes the spin and is usually as large or larger. The real moments on plutonium, and their order, may be quite different, and in many such metals they vanish. With five 5f electrons plutonium's real moment is about 1 μB at most, and with six it is zero, so a larger spin here doesn't mean a larger real moment.", "Plutonium has no stable isotope, so this crystal is radioactive.", "r²SCAN can give a metal moments that are too large, or that the real one lacks, and can choose the wrong order."], "caution": "Some of these results are doubtful; see the notes after them.", "structure": {"cell": {"a": 3.834, "c": 9.977}, "sites": [["Pu", "2a", 0, 0, 0], ["Co", "4d", 0, 0.5, 0.25], ["Si", "4e", 0, 0, 0.3688]], "relaxed_in": "r²SCAN", "before_relaxation": {"source": "a calculated one from the Materials Project", "space_group": "I4/mmm", "cell": {"a": 3.852, "c": 9.821}, "sites": [["Pu", "2a", 0, 0, 0], ["Co", "4d", 0, 0.5, 0.25], ["Si", "4e", 0, 0, 0.3702]]}}, "values": {"formation_energy_eV_per_atom": -0.63, "energy_above_hull_meV_per_atom": 0, "cohesive_energy_eV_per_atom": 5.04, "band_gap_eV": 0.0, "states_at_fermi_level_per_eV_per_atom": 0.28, "unenhanced_sommerfeld_coefficient_mJ_per_K2_per_mol_of_atoms": 0.66, "density_g_per_cm3": 9.47, "volume_Å3_per_atom": 14.66, "magnetic_order": "antiferromagnetic", "kind_of_order_is_decided_in_this_method": true, "net_moment_μB_per_formula_unit": 0.0, "formation_energy_with_spin_orbit_eV_per_atom": -0.64, "band_gap_with_spin_orbit_eV": 0.0, "states_at_fermi_level_with_spin_orbit_per_eV_per_atom": 0.26, "dimensions_of_bonding": 3, "is_polar": false, "nearest_neighbours_Å": {"Co–Si": 2.25, "Pu–Si": 3.01}, "neighbours": {"Pu": "8 Si at 3.01 Å and 8 Co at 3.15 Å", "Co": "4 Si at 2.25 Å, 4 Co at 2.71 Å and 4 Pu at 3.15 Å", "Si": "4 Co at 2.25 Å, 1 Si at 2.62 Å and 4 Pu at 3.01 Å"}, "shortest_distances_of_other_pairs_Å": {"Pu–Pu": 3.83}, "lowest_mixture_of_other_formulas": [{"formula": "PuCoSi", "space_group": "P4/nmm", "share_of_atoms": 0.6, "formation_energy_eV_per_atom": -0.561, "structure_is_by_analogy": true}, {"formula": "CoSi", "space_group": "P2_13", "share_of_atoms": 0.4, "formation_energy_eV_per_atom": -0.479, "structure_is_from": "the Materials Project"}], "energy_above_that_mixture_meV_per_atom": -102}, "notes_on_the_results": {"notes": ["The states at the Fermi level are averaged over about 0.1 eV. Its bands overlap so little that this average may be what gives it most of them, so they and the Sommerfeld coefficient are only rough.", "The formation energy is relative to distorted δ-Pu (not its usual form, antiferromagnetic in r²SCAN, unlike the real metal), ferromagnetic fcc Co (lower in r²SCAN than its usual form) and diamond Si.", "Learned potentials relaxed some other structures of this formula and put them higher, and DFT didn't calculate them, so one may still be lower. The nearest is in space group P4/nmm, and is estimated to lie about 50 meV per atom higher.", "The relaxed crystal is itself among the listed phases, one from the Materials Project, and the Materials Project or the COD lists a sample in its space group.", "It has no gap, as the valence and conduction bands overlap, by at least 0.06 eV. DFT can miss strong correlation in the 5f bands of plutonium, so the real states at the Fermi level may be quite different.", "With spin–orbit coupling it has no gap, as the valence and conduction bands overlap by at least 0.04 eV. Without it there is none, as they overlap by at least 0.06 eV. The two overlaps come from different k-points, so a change in them needn't all be the coupling's."]}, "run_times": {"relaxation_and_ground_state": ["r²SCAN single point, 7 runs (spin-polarised): from 12 s (5 atoms, 147 k-points) to 59 s (10 atoms, 588 k-points) on 4 vCPUs (AMD EPYC), summing to 4.4 min.", "r²SCAN single point (10 atoms, 288 k-points, spin-polarised, light settings): 29 s on 16 vCPUs (AMD EPYC).", "r²SCAN relaxation (5 atoms, 512 k-points, spin-polarised, 7 steps): 86 s on 4 vCPUs (AMD EPYC).", "r²SCAN relaxation (10 atoms, 256 k-points, spin-polarised, 6 steps): 41 s on 16 vCPUs (AMD EPYC).", "r²SCAN single point with band energies, 4 runs (10 atoms, 588 k-points, spin-polarised): from 17 s (bands at 23 k-points) to 44 s (bands at 459 k-points) on 16 vCPUs (AMD EPYC), summing to 1.8 min.", "r²SCAN single point with density of states (10 atoms, 128 k-points, 1,024-point k-mesh for the density of states, spin-polarised): 13 s on 16 vCPUs (AMD EPYC).", "r²SCAN+SOC single point with density of states (10 atoms, 128 k-points, 1,024-point k-mesh for the density of states): 82 s on 16 vCPUs (AMD EPYC).", "r²SCAN+SOC single point with band energies (10 atoms, 128 k-points, bands at 16 k-points): 53 s on 16 vCPUs (AMD EPYC).", "Together these used 1.8 vCPU-hours."]}}